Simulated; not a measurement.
{"formula": "BiVO4", "space_group": "C2", "property": "Pockels effect", "method": {"name": "r²SCAN perturbation theory for χ⁽²⁾, the Raman tensors, the Born charges and the vibrations at Γ, in a clamped cell at 0 K and at low optical frequency", "program": "The DFT code, with our own scripts for combining those by Veithen, Gonze and Ghosez's formula", "known_error": "In our tests on ten bulk crystals with gaps over 1.5 eV in r²SCAN, a main entry was typically 16% from the measured one and 0.6 to 1.3 times it, but three or four times off against films of AlN and GaN, and other entries were rougher."}, "notes": ["r is in Voigt's notation, with x along a, y along b and z normal to both. Symmetry gives the entries that aren't listed, and all change sign in the inverted crystal.", "Each largest value is over all polarisations of the light and directions of the field. The field's sense, which isn't given, is the one that makes r positive, and its parts' signs follow that.", "A field E changes the refractive index n by −n³rE/2.", "The electrons' and the ions' parts are given for the six largest entries only.", "Where a cation has a lone pair, as Pb, Bi and Sn can, r²SCAN can greatly overstate the polar distortion, as it did in PbTiO₃ and Sn₂P₂S₆.", "The tests that give the known error had no compound of Bi.", "The values leave out spin–orbit coupling.", "The remaining notes are on the crystal's structure and ground state.", "With spin–orbit coupling a gap in r²SCAN is usually too narrow, so it needn't be nearer the real one than the gap without."], "values": {"largest_r_pm_per_V": 12.7, "largest_n3r_pm_per_V": 117, "largest_n3r_over_the_permittivity_along_the_field_pm_per_V": 7.43, "of_the_largest_r": {"light_polarised": "at θ = 45° from z and φ = 89° from x", "field": "at θ = 37° from z and φ = 32° from x", "electrons_part_pm_per_V": 2.03, "ions_part_pm_per_V": 10.7, "clamped_permittivity_along_the_field": 29.9, "vibrations_that_give_most": [{"frequency_cm-1": 129, "part_pm_per_V": 9.33, "kinetic_energy": "45% on O, 35% on Bi and 21% on V"}]}, "of_the_largest_n3r": {"light_polarised": "at θ = 42° from z and φ = 78° from x", "field": "at θ = 38° from z and φ = 33° from x", "refractive_index": 2.115, "r_pm_per_V": 12.4, "electrons_part_pm_per_V": 1.94, "ions_part_pm_per_V": 10.4, "vibrations_that_give_most": [{"frequency_cm-1": 129, "part_pm_per_V": 9.02, "kinetic_energy": "45% on O, 35% on Bi and 21% on V"}]}, "of_the_largest_n3r_over_the_permittivity": {"light_polarised": "at θ = 39° from z and φ = 65° from x", "field": "at θ = 72° from z and φ = 88° from x", "refractive_index": 2.154, "r_pm_per_V": 6.91, "electrons_part_pm_per_V": 1.66, "ions_part_pm_per_V": 5.25, "clamped_permittivity_along_the_field": 9.29, "vibrations_that_give_most": [{"frequency_cm-1": 129, "part_pm_per_V": 2.23, "kinetic_energy": "45% on O, 35% on Bi and 21% on V"}, {"frequency_cm-1": 164, "part_pm_per_V": 0.82, "kinetic_energy": "49% on O, 27% on Bi and 24% on V"}]}, "r_pm_per_V": {"r43": 10.1, "r41": 6.55, "r22": 4.24, "r32": 3.84, "r52": 1.05, "r12": 0.83, "r63": -0.35, "r61": 0.19}, "electrons_parts_pm_per_V": {"r43": 1.85, "r41": 0.38, "r22": 0.76, "r32": 1.55, "r52": 0.16, "r12": -0.83}, "ions_parts_pm_per_V": {"r43": 8.24, "r41": 6.17, "r22": 3.48, "r32": 2.28, "r52": 0.89, "r12": 1.66}, "refractive_indices_for_light_polarised": {"along b": 2.006, "at θ = 43° from z and φ = 180° from x": 2.072, "at θ = 47° from z and φ = 0° from x": 2.293}}, "measured": ["Measured on BiVO4 (phase not stated): refractive index 2.45 (single crystal, at 670 nm, mean refractive index)."], "structure": {"cell": {"a": 7.734, "b": 5.485, "c": 5.263, "beta": 123.84}, "sites": [["Bi", "2a", 0, 0, 0], ["V", "2b", 0, 0.4327, 0.5], ["O", "4c", 0.1212, 0.2621, 0.8354], ["O", "4c", 0.193, 0.6101, 0.5433]], "relaxed_in": "r²SCAN", "starting_structure": "a calculated one from the Materials Project"}, "ground_state": {"method": "r²SCAN", "program": "dft", "energy_above_hull_meV_per_atom": 51, "magnetic_order": "none"}, "notes_on_the_results": {"notes": ["The electrons' response keeps r²SCAN's own gap, which is about 3.4 eV on its k-mesh, though a mesh can miss the band edges. The cell is clamped, as above its acoustic resonances, so the part that a piezoelectric strain adds is left out.", "The remaining notes are on the crystal's structure and ground state.", "The crystal lies 51 meV per atom above another structure of this formula, one from the Materials Project in space group I4_1/a.", "Without spin–orbit coupling, a wide gap in r²SCAN of an oxide of Bi is typically within about 10% of the measured edge of absorption."]}, "run_times": {"this_property": ["r²SCAN DFPT Raman tensors and χ⁽²⁾ with their ground state (6 atoms, 48 k-points, 5×5×5 k-mesh for the density and further k-points of its own for the field's response): 30 s on 16 vCPUs (Intel Xeon).", "r²SCAN DFPT Γ-point phonons, permittivity and Born charges with their ground state (6 atoms, 100 k-points, further k-points of its own for the field's response): 8 s on 16 vCPUs (AMD EPYC).", "Together these used 10 vCPU-minutes."]}}